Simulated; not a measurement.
{"formula": "Sc5CS4", "space_group": "I4/m", "property": "optical response and colour of a metal", "method": {"name": "r²SCAN", "program": "dft", "known_error": "In our tests on 21 metals, its reflectance near 633 nm missed the measured one by 4 percentage points in the median, but by 19 to 28 in copper, TiN and AuAl₂, and in an earlier test by 38 in VN."}, "notes": ["The spectrum is that of independent particles, without local fields or spin–orbit coupling. The free electrons' damping isn't calculated, but taken as 0.1 eV. The transitions between bands are smeared by 0.1 eV, and their lifetimes, which would smooth peaks and dips, are left out.", "A reflectance is a flat surface's at normal incidence, and the colour is that of its mirror reflection in daylight. They and ε are means over polarisations. The film is free-standing and has that mean ε, and the sunlight is AM1.5G. The sphere is far smaller than the wavelength, and a value for a range is a mean over photon energy. The dip is the lowest clear local minimum from 390 to 750 nm, and its place is only rough.", "The lowest plasmon is taken as the first energy at which ε₁ rises through zero with an ε₂ under 2, or under 5 if that zero is sharp. The strongest peak of energy loss can lie far higher. Over 8 eV ε₁ often grazes zero, so the plasmon can be many eV wide, and another zero could have counted. Its energy hasn't been tested against measurement."], "values": {"unscreened_plasma_energy_of_free_electrons_eV": 4.57, "least_unscreened_plasma_energy_over_polarisations_eV": 4.28, "polarisation_of_plasmon_and_onset": "along c", "lowest_plasmon_eV": 12.14, "interband_onset_eV": null, "reflectance_percent": {"450 nm": 24, "550 nm": 13, "633 nm": 18, "650 nm": 20}, "permittivity_at_633_nm": {"ε1": 0.85, "ε2": 2.7}, "dip_in_reflectance": {"wavelength_nm": 550, "reflectance_percent": 13}, "interband_ε2": {"0.5 eV": 16, "0.75 eV": 7.8, "1 eV": 6.0, "1.25 eV": 3.8, "1.5 eV": 2.9, "2 eV": 2.5, "3 eV": 4.9, "5 eV": 7.4}, "colour_CIELAB": {"L*": 46, "a*": 10, "b*": -16, "C*": 19}, "sunlight_absorbed_by_an_opaque_piece_percent": 53, "daylight_through_a_10_nm_film_percent": 75, "width_of_hyperbolic_range_eV": 0.0, "absorption_of_a_small_sphere_in_water_um2_per_um3": {"400 to 700 nm": 16, "700 to 1350 nm": 24}, "mean_interband_ε2_from_800_to_2500_nm": 6.3}, "structure": {"cell": {"a": 8.11, "c": 5.118}, "sites": [["Sc", "2a", 0, 0, 0], ["Sc", "8h", 0.2343, 0.41, 0], ["C", "2b", 0, 0, 0.5], ["S", "8h", 0.0947, 0.697, 0]], "relaxed_in": "r²SCAN", "starting_structure": "a calculated one from the Open Quantum Materials Database"}, "ground_state": {"method": "r²SCAN", "program": "dft", "energy_above_hull_meV_per_atom": 23, "magnetic_order": "none"}, "notes_on_the_results": {"notes": ["The free electrons' plasma energy is 4.57 eV (4.3 across c and 5.1 along c). The plasmon is given for light polarised along c, where the crystal conducts best. That polarisation's ε₁ first rises through zero at 1.91 eV, but with an ε₂ of 2.2 that is too damped to count as a plasmon. With such a loss a zero counts only if its width is under a fifth of its energy, and this one's width is 0.51 eV. The lowest zero that is sharp, or has little loss, is the plasmon at 12.14 eV.", "Up to 8 eV, the mean ε₂ of the transitions between bands has a local peak of 8.7 at 5.8 eV. For light polarised along c, the ε₂ of the transitions between bands is already over 1 at 0.3 eV, the lowest energy that is looked at, so no onset is given. A clear window, in which it stays under 1 just above the plasmon, is looked for only where the plasmon lies under 5 eV.", "Between 0.5 and 5 eV, a small sphere of it in water absorbs with its most prominent peak at 1.61 eV, where its cross-section for each volume is 54 μm² per μm³ and ε is −3.5 + 2.3i for the polarisation that absorbs most. The sphere's plasmon needs ε₁ near −3.5 and a small ε₂.", "From 1.84 eV to 1.91 eV, ε₁ is negative for one polarisation and positive for another. But to count as hyperbolic it has to be larger in size than ε₂ in both, and no such range is 0.05 eV wide. Within that stretch it comes nearest at 1.88 eV, where ε is 0.43 + 3.0i across c and −0.30 + 2.2i along c."]}, "run_times": {"this_property": ["r²SCAN single point with independent-particle optics (10 atoms, 360 k-points, 76 empty bands): 74 min on 4 vCPUs (AMD EPYC)."]}}